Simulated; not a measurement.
{"material": "amorphous Sn₅₆Zn₃₈Zr₆ oxide", "nominal_atomic_percent": {"O": 61.83, "Sn": 21.37, "Zn": 14.5, "Zr": 2.29}, "how_its_cells_were_made": "The learned potential PET-MAD-S 1.6 cooled 6 melts of about 101 atoms (starting temperature 3200 to 3500 K) at 70 to 78 K/ps, with its pressure corrected to DFT's, to 45% of their starting temperature, and then to 300 K in a few ps. VASP, in r²SCAN+rVV10 without spin, then relaxed each glass's atoms and volume at 0 K. Springs kept the hot anions from pairing. So fast a quench leaves more disorder than a real glass has, and the composition may really crystallise or unmix.", "cell": "Number 6 of 6. One cell's values scatter about the glass's.", "atoms_in_the_cell": {"O": 63, "Sn": 22, "Zn": 15, "Zr": 2}, "structure": {"method": "A learned potential's quench, last relaxed in r²SCAN+rVV10 by our DFT code.", "cubic_cell_side_angstrom": 10.912, "positions_angstrom": {"O": [[9.75, 10.73, 7.92], [2.2, 4.31, 5.05], [4.23, 10.4, 1.67], [1.82, 4.87, 2.09], [9.15, 0.99, 2.93], [5.76, 8.23, 0.27], [4.1, 5.73, 6.81], [6.58, 5.71, 9.85], [3.09, 3.98, 8.48], [10.75, 7.44, 8.57], [4.94, 3.69, 5.33], [8.2, 9.72, 4.72], [0.94, 0.23, 1.16], [4.34, 2.94, 2.66], [1.34, 10.22, 7.35], [2.59, 2.56, 0.39], [10.86, 4.83, 6.97], [4.35, 1.8, 7.45], [7.9, 2.26, 8.13], [7.56, 3.4, 10.81], [10.46, 9.42, 2.5], [9.72, 7.9, 6.11], [4.25, 9.82, 7.19], [1.88, 8.98, 10.26], [7.22, 10.69, 6.9], [9.87, 4.15, 4.16], [7.95, 5.1, 6.99], [1.2, 5.11, 10.0], [0.91, 2.34, 3.52], [6.75, 5.7, 1.99], [5.22, 7.39, 8.49], [8.09, 0.56, 10.75], [3.37, 6.59, 10.49], [1.64, 2.34, 6.61], [6.97, 4.79, 4.47], [5.78, 4.19, 7.95], [2.36, 0.89, 9.34], [0.3, 7.27, 0.43], [2.58, 7.86, 8.01], [4.28, 9.82, 10.11], [7.82, 3.38, 2.62], [5.16, 1.41, 10.6], [2.28, 10.71, 3.81], [9.98, 1.94, 5.87], [10.86, 2.21, 9.11], [8.21, 7.55, 0.28], [3.11, 8.42, 5.09], [10.79, 10.25, 4.96], [6.89, 9.8, 9.46], [10.31, 2.59, 0.88], [6.01, 7.37, 5.83], [7.02, 1.71, 4.7], [0.21, 6.99, 4.01], [4.85, 7.95, 2.55], [6.52, 1.23, 1.96], [7.11, 9.67, 1.97], [8.09, 7.74, 7.98], [9.33, 5.16, 9.25], [5.32, 10.51, 4.47], [2.26, 8.2, 2.05], [8.3, 7.31, 3.41], [4.52, 4.14, 10.57], [9.97, 5.41, 1.81]], "Sn": [[4.59, 5.52, 9.02], [8.45, 5.3, 3.15], [0.33, 0.35, 3.16], [4.18, 7.82, 6.71], [8.01, 0.4, 8.7], [0.92, 6.65, 2.26], [9.5, 6.32, 7.42], [3.88, 2.31, 9.41], [7.63, 4.05, 8.87], [6.96, 7.73, 9.58], [9.83, 8.51, 4.18], [6.86, 7.69, 1.93], [7.1, 0.01, 3.53], [6.02, 3.12, 3.7], [0.38, 3.47, 5.5], [3.86, 9.45, 3.5], [1.5, 7.04, 9.58], [6.09, 5.32, 6.19], [2.88, 9.92, 8.67], [0.9, 1.65, 10.73], [8.36, 2.03, 1.15], [3.36, 3.44, 6.55]], "Zn": [[0.14, 4.08, 8.79], [1.81, 9.88, 5.53], [5.38, 0.36, 6.48], [2.65, 4.59, 0.31], [2.67, 3.55, 3.36], [9.55, 6.19, 0.02], [0.46, 1.11, 7.57], [0.04, 3.71, 2.31], [4.04, 1.46, 1.43], [0.63, 9.22, 0.89], [9.14, 0.16, 5.98], [10.65, 9.05, 7.53], [7.39, 8.72, 6.39], [8.85, 2.42, 4.36], [6.19, 4.59, 0.58]], "Zr": [[6.06, 10.57, 0.28], [3.75, 8.44, 0.6]]}}, "density": {"method": "The volume that VASP's r²SCAN+rVV10 gave after the learned potential's quench.", "known_error": "It was 4% from the measured density (root mean square) in 45 oxide glasses and dense films.", "g_per_cm3": 6.11}, "thermal_conductivity": {"method": "Calculated by the harmonic theory of Allen and Feldman, in r²SCAN+rVV10 without spin, by our plane-wave PAW DFT code. That relaxed the cell's atoms again at its volume, to 0.003 eV/Å, and found its force constants by perturbation theory, at 500 eV and Γ. They were interpolated to 4×4×4 wavevectors, with the long-ranged forces of the Born charges. A mode's diffusivity sums its couplings to the others by the heat flux, and we gave that sum's delta function a Gaussian's standard deviation of 1 meV, which is four spacings of the lower half of the modes. The modes have Bose–Einstein statistics, and the structure is frozen at every temperature. Anharmonicity, the long free paths of sound waves, any electrons' heat and a film's interfaces are left out.", "known_error": "It usually reads low, and it failed its check on films. For about 55 bulk oxide glasses at room temperature, it gave a median 0.8 of the measured value, and 0.65 to 1.1 for eight in ten. About a quarter of those were measured as diffusivities, which we multiplied by our own heat capacities. For 19 oxide and nitride films the median was 0.8 too, but that range was 0.5 to 1.6, and it predicted the changes between one laboratory's films no better than assuming none. In–Zn and In–Ga–Zn oxides read 0.45 to 0.75, and no oxide of Hf or Zr could be checked. Other temperatures are nearly unchecked, and the cold values can be much lower still, as Si₃N₄'s was at 100 K.", "at_300_k_w_per_m_k": 0.779, "along_x_y_and_z_at_300_k_w_per_m_k": [0.778, 0.775, 0.785], "by_temperature_w_per_m_k": {"100 K": 0.415, "150 K": 0.559, "200 K": 0.659, "250 K": 0.73, "300 K": 0.779, "400 K": 0.84, "500 K": 0.873, "600 K": 0.892}}, "dielectric_response": {"method": "Perturbation theory in r²SCAN+rVV10 by our DFT code, on a shifted 2×2×2 mesh, with the ions' part from the harmonic modes at Γ. One soft mode can dominate that part in a cell.", "known_error": "These weren't themselves checked against measurements. In 356 oxide cells both constants were a median 2% above those of a method in VASP, whose static constant erred by about 25% against measured oxides. That one was 1.6 to 1.8 times too high for five of nine films with much La or Zr, and only 0.4 to 0.6 of the four highest measured constants, those of Nb₂O₅, SrTa₂O₆, LaLuO₃ and a bismuth borate.", "electronic_dielectric_constant": 4.13, "static_dielectric_constant": 12.6, "mean_born_charges_e": {"O": -2.08, "Sn": 4.04, "Zn": 2.19, "Zr": 4.68}}, "run_times": ["r²SCAN+rVV10 relaxation, perturbation theory with a field and Allen–Feldman sums in our DFT code (102 atoms): 707 s on 16 vCPUs (AMD EPYC)."]}